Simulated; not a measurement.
{"formula": "KLaP2S6", "space_group": "P2_1/c", "property": "electronic permittivity and Born charges", "method": {"name": "HSE06 perturbation theory, with the ions held, on the structure from r²SCAN", "program": "dft", "known_error": "In our tests of HSE06 on 19 crystals without moments, the electronic permittivity was typically 2% from the measured one, and at worst 35% too low."}, "notes": ["The indices and the reflectance, at normal incidence, hold well below the gap and above the vibrations, and the polarisability is by Clausius and Mossotti's relation. A single permittivity is a mean over directions, and the single index and the reflectance follow from the mean electronic permittivity. The principal indices are listed lowest first, and the birefringence is their spread.", "Tensors have x along a and y in the plane of a and b, and a Born tensor is that of the atom at its site's listed position, with a row for each direction of the field. An element's sites are numbered in the structure's order.", "The structure's stability wasn't tested in HSE06.", "The remaining notes are on the crystal's structure and ground state.", "The gap in r²SCAN is typically 20 to 30% too narrow, by our tests."], "caution": "Some of these results are doubtful; see the notes after them.", "values": {"electronic_permittivity": 4.51, "refractive_index": 2.12, "principal_refractive_indices": [2.031, 2.125, 2.214], "birefringence": 0.183, "reflectance_below_the_gap": 0.13, "electronic_polarisability_Å3_per_formula_unit": 31.9, "electronic_permittivity_tensor": [[4.18, 0, -0.2], [0, 4.52, 0], [-0.2, 0, 4.85]], "born_charges_e": [{"site": "K", "mean": 1.32, "tensor": [[1.51, 0.08, 0.17], [-0.02, 1.23, -0.08], [0.1, -0.1, 1.23]]}, {"site": "La", "mean": 3.71, "tensor": [[3.18, -0.44, -0.32], [-0.29, 3.7, 0.32], [-0.57, 0.43, 4.24]]}, {"site": "P1", "mean": 1.97, "tensor": [[1.71, 0.28, -0.37], [0.16, 1.65, -0.38], [-0.41, -0.21, 2.54]]}, {"site": "P2", "mean": 1.96, "tensor": [[1.39, -0.42, 0.06], [-1.05, 2.11, -0.54], [0.22, -0.28, 2.38]]}, {"site": "S1", "mean": -1.5, "tensor": [[-1.74, -0.35, 0.41], [-0.16, -0.96, 0.18], [0.43, 0.2, -1.79]]}, {"site": "S2", "mean": -1.44, "tensor": [[-1.39, -0.1, -0.16], [-0.21, -1.11, 0.41], [0.05, 0.31, -1.83]]}, {"site": "S3", "mean": -1.59, "tensor": [[-0.93, 0.02, -0.08], [-0.02, -2.5, -0.89], [-0.05, -0.9, -1.34]]}, {"site": "S4", "mean": -1.51, "tensor": [[-0.92, 0.31, 0.24], [0.32, -1.48, -0.02], [0.12, -0.03, -2.13]]}, {"site": "S5", "mean": -1.46, "tensor": [[-1.28, -0.26, 0.11], [-0.27, -1.08, 0.05], [0.1, 0.22, -2.02]]}, {"site": "S6", "mean": -1.46, "tensor": [[-1.53, -0.15, -0.06], [-0.03, -1.56, 0.53], [0, 0.53, -1.28]]}]}, "structure": {"cell": {"a": 12.103, "b": 7.608, "c": 11.451, "beta": 109.74}, "sites": [["K", "4e", 0.1293, 0.0949, 0.3736], ["La", "4e", 0.3505, 0.607, 0.5965], ["P", "4e", 0.2097, 0.6179, 0.2658], ["P", "4e", 0.3286, 0.1, 0.754], ["S", "4e", 0.1145, 0.5239, 0.3645], ["S", "4e", 0.1297, 0.7011, 0.0904], ["S", "4e", 0.2255, 0.2147, 0.1443], ["S", "4e", 0.323, 0.6932, 0.8604], ["S", "4e", 0.4099, 0.1833, 0.931], ["S", "4e", 0.4452, 0.5171, 0.1846]], "relaxed_in": "r²SCAN", "starting_structure": "a measured one from the Crystallography Open Database"}, "ground_state": {"method": "r²SCAN", "program": "dft", "energy_above_hull_meV_per_atom": 0, "magnetic_order": "none"}, "notes_on_the_results": {"notes": ["Those differ slightly, which adds to the error of any difference between the runs, and can by itself fail a check.", "The field's k-mesh was a little too coarse. So HSE06's response is corrected by two thirds of the change that r²SCAN shows from that mesh to a converged one, since HSE06's electronic permittivity changed by about that share in our tests. Uncorrected, the mean electronic permittivity is 4.42."]}, "run_times": {"this_property": ["HSE06 single point (40 atoms, 4 k-points): 46 s on 16 vCPUs (Intel Xeon).", "HSE06 DFPT permittivity and Born charges with their ground state (40 atoms, 4 k-points): 17 min on 32 vCPUs (Intel Xeon).", "r²SCAN DFPT permittivity and Born charges with their ground state (40 atoms, 4 k-points): 5.4 min on 16 vCPUs (Intel Xeon).", "r²SCAN DFPT permittivity and Born charges with their ground state (40 atoms, 12 k-points, further k-points of its own for the field's response): 85 s on 16 vCPUs (Intel Xeon).", "Together these used 11 vCPU-hours."]}}